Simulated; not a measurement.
{"formula": "Nb2S", "space_group": "P4/nmm", "property": "band gap", "method": {"name": "HSE06, without phonons or spin–orbit coupling", "program": "dft", "known_error": "In our tests HSE06 closed several narrow gaps, of up to 0.3 eV, and an optical one of 0.75 eV. A zero can also be false where the real crystal has a lower symmetry."}, "notes": ["The calculation keeps the crystal's symmetry, so it could miss a gap that needs orbitals or charges to order, or atoms to pair."], "caution": "The crystal's structure or ground state is in some doubt; see the notes after the results.", "structure": {"origin_choice": 2, "cell": {"a": 3.337, "c": 9.249}, "sites": [["Nb", "2c", 0.25, 0.25, 0.0832], ["Nb", "2c", 0.25, 0.25, 0.729], ["S", "2c", 0.25, 0.25, 0.3704]], "relaxed_in": "r²SCAN+rVV10", "starting_structure": "a guess, made by putting other elements into a structure that a learned potential had relaxed, and scaling its cell"}, "values": {"band_gap_eV": 0.0}, "ground_state": {"method": "r²SCAN+rVV10", "program": "dft", "energy_above_hull_meV_per_atom": 33, "band_gap_eV": 0.0, "magnetic_order": "none"}, "notes_on_the_results": {"notes": ["The remaining notes are on the crystal's structure and ground state.", "The crystal's relaxation moved far from the starting structure.", "Another structure of this formula, one built by analogy in space group C2/m, lies 9 meV per atom below the crystal."]}, "run_times": {"this_property": ["HSE06 single point with band energies (6 atoms, 128 k-points, bands at 10 k-points): 73 s on 16 vCPUs (AMD EPYC).", "HSE06 single point (6 atoms, 128 k-points): 19 s on 16 vCPUs (AMD EPYC).", "Together these used 25 vCPU-minutes."]}}